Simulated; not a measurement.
{"formula": "Rb2ScNp3O12", "space_group": "C2/m", "property": "magnetic ground state among collinear orders", "method": {"name": "r²SCAN+U (U = 1 eV on Np)", "program": "dft", "known_error": "Our tests don't give its error for the magnetic order of a compound of Np or Pu, and it can choose the wrong order, or give one to a crystal that really has none."}, "notes": ["The moments are spins alone, and a site's is that within a sphere whose radius is about 0.4 of its atom's shortest bond.", "A label such as Np2 counts that element's sites, in the structure's order.", "The values with spin–orbit coupling rest on a further run, with no atom moved and the spins started along c. All the others leave it out. A small change in an actinide's spin doesn't show that the coupling matters little.", "The moments on neptunium are the spins alone, without the orbital moment, which opposes the spin and is usually as large or larger. The real moments on neptunium, and their order, may be quite different, or they may vanish.", "With spin–orbit coupling a gap in r²SCAN+U is usually too narrow, so it needn't be nearer the real one than the gap without.", "With a U, an order of the f orbitals can distort a crystal far more than it really does."], "caution": "Some of these results are doubtful; see the notes after them.", "values": {"magnetic_order": "antiferromagnetic", "kind_of_order_is_decided_in_this_method": true, "net_moment_μB_per_formula_unit": 0.0, "site_moments_μB": {"Np2": [0.96, -0.96], "O4": [0.05, -0.05]}, "with_spin_orbit": {"sizes_of_spin_moments_μB": {"Np": {"from": 0.0, "to": 0.89}}}, "without_it_on_the_same_k_points": {"sizes_of_spin_moments_μB": {"Np": {"from": 0.0, "to": 0.96}}}, "list_of_orders": [{"order": "spins opposed in all of the Np2–Np2 pairs at 3.92 Å, none at 6.39 Å and all at 6.85 Å", "energy_meV_per_magnetic_atom": -5.3}, {"order": "the ground state's order (spins opposed in all of the Np2–Np2 pairs at 3.92 Å, all at 6.39 Å and all at 6.85 Å)", "energy_meV_per_magnetic_atom": -5.2}, {"order": "spins opposed in all of the Np2–Np2 pairs at 3.92 Å, none at 6.39 Å and none at 6.85 Å", "energy_meV_per_magnetic_atom": -5.1}, {"order": "spins opposed in all of the Np2–Np2 pairs at 3.92 Å, all at 6.39 Å and none at 6.85 Å", "energy_meV_per_magnetic_atom": -5.0}, {"order": "parallel spins", "energy_meV_per_magnetic_atom": 0}]}, "structure": {"cell": {"a": 12.775, "b": 7.831, "c": 7.558, "beta": 121.85}, "sites": [["Rb", "4i", 0.3832, 0, 0.6498], ["Sc", "2a", 0, 0, 0], ["Np", "2c", 0, 0, 0.5], ["Np", "4e", 0.25, 0.25, 0], ["O", "4i", 0.0618, 0, 0.3177], ["O", "4i", 0.3219, 0, 0.0673], ["O", "8j", 0.1242, 0.1878, 0.6742], ["O", "8j", 0.1279, 0.1929, 0.0641]], "relaxed_in": "r²SCAN+U (U = 1 eV on Np)", "starting_structure": "a calculated one from the Alexandria database"}, "ground_state": {"method": "r²SCAN+U", "program": "dft", "energy_above_hull_meV_per_atom": 55}, "notes_on_the_results": {"notes": ["By their coarse meshes of k-points, the list's energies can be several meV off.", "The crystal's relaxation began in space group R-3m with 18 atoms in the primitive cell, and didn't keep that symmetry.", "Spins are opposed in all of the Np2–Np2 pairs at 3.92 Å. The spins form alternating (110) layers, 3.2 Å apart.", "This is the lowest state found from nine collinear starts. The list's distances and energies, per magnetic atom, are from rougher runs with fewer k-points, on the structure relaxed from parallel spins. With the full k-points, and relaxed only where that promised a gain, this state lies 5.2 meV per magnetic atom below parallel spins. Relaxing this order promised next to no gain, so its structure is the one to which the parallel start relaxed. The order that is lowest in the list has no final run to set against this one, so the pattern of the opposed spins is in doubt. The list leaves out further states, from −0.3 up. The atoms that count as magnetic here are 2/3 of the Np.", "The electrons with a U may settle in several states, and this is the lowest that a search found in this cell. The orbitals with a U have less symmetry than the starting structure, and the atoms were free to follow. A run that starts from free atoms' orbitals, with high parallel spins, ends instead in a metal. That lies 17 meV per atom above the lowest state that a search of the orbitals finds, with both on a starting guess that a learned potential had relaxed and DFT hadn't."]}}